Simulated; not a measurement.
{"formula": "Hf3Pt3As4", "space_group": "I-43d", "property": "spin–orbit splittings at the band edges", "method": {"name": "r²SCAN with spin–orbit coupling", "program": "dft", "known_error": "In our tests on 11 semiconductors with no atom heavier than tellurium, r²SCAN's split-off energies were typically 5% under the measured ones (in Carrier and Wei, arXiv:cond-mat/0403409), while its gaps are usually too narrow, and its spin splittings have had only one test against measurement (Sakano et al., arXiv:1205.3005)."}, "notes": ["The bands, and so the gap, were made self-consistent with spin–orbit coupling, with no atom moved.", "Coordinates of k are in the reciprocal axes of the conventional cell.", "The remaining notes are on the crystal's structure and ground state.", "The gap in r²SCAN is typically 20 to 30% too narrow, by our tests.", "With spin–orbit coupling a gap in r²SCAN is usually too narrow, so it needn't be nearer the real one than the gap without."], "caution": "The crystal's structure or ground state is in some doubt; see the notes after the results.", "values": {"r²SCAN_gap_without_the_coupling_eV": 1.34, "r²SCAN_gap_with_the_coupling_eV": 1.23, "valence_top_at": "near k = (0.75, 0.25, 0.25)", "conduction_bottom_at": "near k = (0.63, 0, 0)", "valence_spin_splitting_meV": 110, "conduction_spin_splitting_meV": 0}, "structure": {"cell": {"a": 9.01}, "sites": [["Hf", "12a", 0.375, 0, 0.25], ["Pt", "12b", 0.875, 0, 0.25], ["As", "16c", 0.0913, 0.0913, 0.0913]], "relaxed_in": "r²SCAN", "starting_structure": "a calculated one from the Open Quantum Materials Database"}, "ground_state": {"method": "r²SCAN", "program": "dft", "energy_above_hull_meV_per_atom": 102, "magnetic_order": "none"}, "notes_on_the_results": {"notes": ["Without the coupling, neither edge is a threefold level that lies clear of the other bands, so no split-off energy is given.", "Spins at the valence edge: the band's two branches lie 108 meV apart. The edge is a valley away from the k-points at which time reversal makes them meet, so it has no linear coefficient. Of such points the band comes nearest to the edge at N, 129 meV lower, near which its branches part by 2αk, with α of 0.79 eV Å along [1 1 0], 0.40 along [0 0 1], and next to nothing at right angles to both.", "Spins at the conduction edge: the band's two branches lie within 1 meV of each other. The edge is a valley away from the k-points at which time reversal makes them meet, so it has no linear coefficient.", "The remaining notes are on the crystal's structure and ground state.", "The ground state's band edges weren't searched for again with spin–orbit coupling, so its gap with that may be too wide."]}, "run_times": {"this_property": ["r²SCAN+SOC single point with band energies (20 atoms, 3×3×3 k-mesh, with a search for the band edges over many further k-points): 68 s on 16 vCPUs (AMD EPYC)."]}}